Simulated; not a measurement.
{"formula": "CuIn5S8", "space_group": "C2", "property": "band gap", "method": {"name": "HSE06, without phonons or spin–orbit coupling, but for the values that name the coupling", "program": "dft", "known_error": "In our tests on 80 compounds of Cu or Ag, HSE06 missed the measured gap by 0.35 eV on average, and was usually too narrow."}, "values": {"band_gap_eV": 1.45, "gap_type": "direct", "valence_top_at": "Γ", "conduction_bottom_at": "Γ", "least_direct_gap_eV": 1.45, "band_gap_with_spin_orbit_eV": 1.44}, "measured": ["Measured on CuIn5S8 (alloy, Fd-3m): band gap 1.28 eV (300 K, photoresponse edge of a surface barrier).", "Measured on CuIn5S8 (alloy, Fd-3m): smallest direct gap 1.62 eV (300 K, photoresponse edge of a surface barrier)."], "structure": {"cell": {"a": 7.888, "b": 11.214, "c": 7.883, "beta": 90.17}, "sites": [["Cu", "2a", 0, 0, 0], ["In", "2a", 0, 0.5105, 0], ["In", "2b", 0, 0.501, 0.5], ["In", "2b", 0, 0.9907, 0.5], ["In", "4c", 0.2386, 0.7513, 0.2351], ["S", "4c", 0.0124, 0.3679, 0.2484], ["S", "4c", 0.0146, 0.8768, 0.765], ["S", "4c", 0.2346, 0.1233, 0.0143], ["S", "4c", 0.2483, 0.1335, 0.4899]], "relaxed_in": "r²SCAN", "starting_structure": "a guess, made by putting other elements into another crystal's structure, and relaxing or resizing it with learned potentials"}, "ground_state": {"method": "r²SCAN", "program": "dft", "energy_above_hull_meV_per_atom": 37, "band_gap_eV": 0.65, "magnetic_order": "none"}, "notes_on_the_results": {"notes": ["The gap with spin–orbit coupling is HSE06's, less the 0.01 eV that the coupling takes from the gap in r²SCAN on this structure.", "The remaining notes are on the crystal's structure and ground state.", "The crystal lies 37 meV per atom above another structure of this formula, one from the Materials Project in space group F-43m."]}, "run_times": {"this_property": ["HSE06 single point with band energies (14 atoms, 48 k-points, bands at 4 k-points): 42 s on 16 vCPUs (AMD EPYC).", "r²SCAN+SOC single point with band energies (14 atoms, 48 k-points, with a search for the band edges over many further k-points): 61 s on 16 vCPUs (AMD EPYC).", "Together these used 27 vCPU-minutes.", "Of these, the runs added for a study of the band edges with spin–orbit coupling (methods run: r²SCAN+SOC) used 16 vCPU-minutes.", "A calculation may also rest on runs that weren't added for it."]}}